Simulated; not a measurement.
{"fragment": "SiHCl2", "formula": "SiHCl2", "covered_by": "tmm*, 2 in the cell, or 2.1 a nm²", "abbreviations": {"tmm": "trimethylenemethane, C4H6"}, "face": "CsCl-type RuSi(110)", "about": "Part of a network of reactions for the thermal atomic layer deposition of RuSi on itself. The slab was cut from the crystal at rev-vdW-DF2's lattice (a = 2.931 Å), and is 6.3 Å thick, with its lowest 50% of atoms held and Ru and Si outermost. In rev-vdW-DF2 it had the lowest surface energy of 8 endings of 5 low-index faces that aren't polar, each in its smallest cell, at chemical potentials midway between those of the film's equilibria with its two neighbouring solids. In rev-vdW-DF2's tests of this slab with Cl, CO and an adatom, a finer k-mesh than the energies' moved an energy of adsorption by up to 0.03 eV (1.5%), a wider cell (where the site was the same) by 0.02 eV (1.1%), and more held layers by 0.04 eV (2.2%), where the percentages are of those energies' mean size. The film is taken to be this form of the crystal, though it may grow in another, or be amorphous.", "method": "Plane-wave PAW DFT in our DFT code. rev-vdW-DF2 made the structures and vibrations, from starts that learned potentials proposed, and r²SCAN+rVV10, optB88-vdW and RPBE are single points on those structures. optB88-vdW is close kin to rev-vdW-DF2, so their agreement shows little. RPBE has no dispersion, so it binds large fragments too weakly, to the slab and to each other. A star marks what is adsorbed. Energies are electronic, with no zero-point energy unless they say so. PET-MAD ran with D3 dispersion. The slab is Ru32Si32, with its lowest 32 atoms held, in a cell of 0.97 nm² by 22.5 Å, with a dipole correction. Its k-mesh is 2×2 shifted for structures and 3×3 for energies, which are extrapolated from a Gaussian smearing of 0.2 eV. Each energy had a search for lower electronic states. rev-vdW-DF2's also tested for a magnet, and the other methods have spin only where it found one. In a bond or a structure the slab's atoms are marked (s) and the layer's (l), and z is from the slab's highest atom under the layer alone. Atoms count as bonded within 1.22 times the sum of their covalent radii plus 0.1 Å, and hollows of different stacking aren't told apart. Wavenumbers are with the slab held still, so by the reduced mass the stretch of a bond to one of its atoms is too low, by up to about half where that atom is much the lighter. The layer is held still too, so the stretch of a heavy atom's bond to one of its light atoms can be several times too low. The layer's copies are spectators, and whatever the equation names is added to them. Every structure has that same count, which stay whole on the slab but are arranged anew, and its energy is taken against the layer alone, as its own search arranged it, which needn't be the lowest way. What is added can squeeze the spectators into the rest of a small cell, which can cost more than on a wide face at this coverage. Only a metal atom that is added, bare or in a complex, may bond to spectators, and not if one of its ligands is their like. Any other bond to one counts as another species, and so as another step. Whether such a layer would form, or last at a process's temperature, isn't tested here.", "the_layer_alone_in_rev-vdW-DF2": {"copies_by_their_bonds": {"C to 1 Ru (×2); C to 1 Si": 2}}, "known_errors": ["Against 9 binding energies of H, O and small molecules on Ru, Rh and Ir, derived from measurements, the mean absolute error was 0.33 eV (29% of the mean size) in rev-vdW-DF2, 0.49 (43%) in r²SCAN+rVV10, 0.33 (29%) in optB88-vdW and 0.29 (25%) in RPBE. In rev-vdW-DF2, all of them were too strong. RPBE's error is mostly that of NH₃ and two alkanes, which it binds too weakly or not at all. In rev-vdW-DF2, 7 differences between them of over 0.2 eV (0.61 on average) were 25% off, and 100% had the right sign. So rev-vdW-DF2 missed our pass mark (0.2 eV and 25%, with differences under 50% off and 85% right in sign). Trends between faces are barely tested. No measured case had a halogen, a precursor or a large ligand, or was on Mo or a compound.", "That check is of clean faces. Among spectators only two values were checked, water's binding among O on Ru and CO's barrier to burning among O on Rh (with 0.44 of a layer, against the measured 0.5), and the mean absolute error was 0.18 eV (20% of the mean size) in rev-vdW-DF2, 0.33 (37%) in r²SCAN+rVV10, 0.18 (21%) in optB88-vdW and 0.27 (30%) in RPBE. These are too few for a pass.", "A lower arrangement may exist. A fragment that is no step's reactant has seldom had such a start.", "Of 161 random states and tops on covered faces, a search twice as long from another seed found one lower by over 0.1 eV for 29 (18%), by 1.12 eV at most, and only a higher one for 25. It found one for 1 of the 2 that had none.", "In 14 random cases with no spin in the narrower cells, VASP's r²SCAN+rVV10 gave the saddles' heights over their two ends within 0.008 eV of this program's on average (1.0% of their mean size), and 0.04 eV at worst."], "search": "The learned potential PET-MAD relaxed 72 starts, and then 32 changes to the lowest. Some were set aside, as it bonded to a spectator (8 starts); it broke up (1 start). Another learned potential relaxed the lowest again. DFT relaxed 5 of the proposed structures.", "reaction": "2 HCl(g) + SiH4(g) → SiHCl2* + 2.5 H2(g)", "its_energy_eV": {"covered": {"rev-vdW-DF2": -3.13, "r²SCAN+rVV10": -3.3, "optB88-vdW": -3.17, "RPBE": -1.92, "range": "1.38 eV, 48% of their mean size (0.17 eV without RPBE)", "signs": "agree"}, "clean": {"rev-vdW-DF2": -3.1, "r²SCAN+rVV10": -3.28, "optB88-vdW": -3.05, "RPBE": -2.16}}, "rise_from_the_clean_face_eV": {"rev-vdW-DF2": -0.03, "r²SCAN+rVV10": -0.02, "optB88-vdW": -0.11, "RPBE": 0.24, "range": "0.35 eV, of values near zero (0.09 eV without RPBE)", "signs": "differ, but only by RPBE's"}, "in_rev-vdW-DF2": {"bonded": "Si to 1 Ru; Cl to 1 Ru", "bonded_on_the_clean_face": "Si to 2 Ru; H to 1 Ru", "bonds_to_the_slab_Å": {"Si2–Ru(s)": [2.33], "Cl4–Ru(s)": [2.59]}, "own_bonds_Å": {"Cl1–Si2": 2.12, "Si2–H3": 1.5, "Si2–Cl4": 2.24}, "bader_charge_e": -0.16, "bader_charges_e": {"Cl1": -0.75, "Si2": 1.89, "H3": -0.64, "Cl4": -0.67}, "work_function_eV": {"the_layer_alone": 4.26, "with_it": 4.6}, "wavenumbers_cm-1": "54 68 81 117 158 179 293 343 475 714 805 2114", "to_the_nearest_spectators_Å": ["H3–H(l) 1.89", "Cl1–H(l) 2.55"], "structure_Å": "Cl1 0.00 0.00 3.45; Si2 -0.51 1.44 1.99; H3 -1.57 2.17 2.76; Cl4 1.05 3.03 2.25; Ru(s) -0.60 0.97 -0.29; Ru(s) 1.09 3.36 -0.32; H(l) -3.21 2.97 2.29; H(l) 2.13 -0.76 2.26"}, "run_times": ["a search for a fragment's layers with the learned potential PET-MAD (124 atoms): 1,858 s on 16 vCPUs (AMD EPYC).", "anneals by molecular dynamics, and relaxations with a learned potential, and not DFT (84 atoms): 142 s on one shared H100.", "relaxations with a learned potential, and not DFT, 2 runs (84 to 88 atoms): 1 to 2 s each on one shared H100.", "rev-vdW-DF2 relaxation of a slab in our DFT code, 9 runs (84 to 88 atoms): 88 to 119 s each on 16 vCPUs (AMD EPYC, Intel Xeon).", "rev-vdW-DF2 single point on a slab in our DFT code, with a search for lower electronic states, 5 runs (84 to 88 atoms): 29 to 270 s each on 16 vCPUs (AMD EPYC, Intel Xeon).", "a search for a fragment's poses with the learned potential PET-MAD (68 atoms): 302 s on 16 vCPUs (AMD EPYC).", "a search for a fragment's poses among spectators with the learned potential PET-MAD (88 atoms): 295 s on 16 vCPUs (Intel Xeon).", "r²SCAN+rVV10 single point on a slab in our DFT code, with a search for lower electronic states, 2 runs (84 to 88 atoms): 74 to 116 s each on 16 vCPUs (AMD EPYC).", "optB88-vdW single point on a slab in our DFT code, with a search for lower electronic states, 2 runs (84 to 88 atoms): 29 to 33 s each on 16 vCPUs (AMD EPYC).", "RPBE single point on a slab in our DFT code, with a search for lower electronic states, 2 runs (84 to 88 atoms): 23 to 28 s each on 16 vCPUs (AMD EPYC).", "rev-vdW-DF2 force constants of an adsorbate by finite differences in our DFT code (88 atoms): 220 s on 16 vCPUs (AMD EPYC)."]}